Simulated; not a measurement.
{"formula": "BaMgCu2Si2", "space_group": "P-3m1", "property": "Bader charges", "method": {"name": "r²SCAN, with Bader's analysis of the density", "program": "our DFT code", "known_error": "In our tests on over 100 crystals, our DFT code's and VASP's mean charges of an element differed by 0.01 e in the median, and by about 0.3 e at most, in perchlorates, where our DFT code's match a calculation with all the electrons."}, "notes": ["A Bader charge is not an oxidation state: in a salt it's usually smaller, and in an alloy it also counts how the atoms share the space.", "Our own script averages the atoms' charges, and gives any maximum of the density on a bond between two like atoms of a non-metal or metalloid to those atoms.", "Electrons between the atoms, as in an electride, count as an atom's unless the density has a maximum there."], "structure": {"cell": {"a": 4.189, "c": 7.712}, "sites": [["Ba", "1a", 0, 0, 0], ["Mg", "1b", 0, 0, 0.5], ["Cu", "2d", "1/3", "2/3", 0.3487], ["Si", "2d", "1/3", "2/3", 0.6919]], "relaxed_in": "r²SCAN", "starting_structure": "a calculated one from the Alexandria database"}, "values": {"mean_charges_e": {"Ba": 1.19, "Mg": 1.62, "Cu": -0.58, "Si": -0.82}, "mean_basin_volumes_Å3": {"Ba": 27.9, "Mg": 5.5, "Cu": 18.0, "Si": 23.9}}, "ground_state": {"method": "r²SCAN", "program": "our DFT code", "energy_above_hull_meV_per_atom": 77, "magnetic_order": "none"}, "run_times": {"this_property": ["Our DFT code, r²SCAN single point with Bader charges (6 atoms, 972 k-points): 19 s on 4 vCPUs (AMD EPYC)."]}}